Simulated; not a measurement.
{"formula": "Sr2YCu3O7", "space_group": "Pmmm", "property": "magnetic moments under pressure", "method": {"name": "r²SCAN, from cells of slightly less and more volume with the shape and atoms relaxed, at 0 K", "program": "dft", "known_error": "In our tests of r²SCAN on three strongly magnetic metals, the net moment's fall with pressure was within 12% of the measured one in two of them, but three times too small in YFe₂, and in 29 crystals whose d ln m/d ln V was 1 or more, another meta-GGA found no magnetic order in half, and typically differed by a factor of two in the rest."}, "notes": ["The remaining notes are on the crystal's structure and ground state.", "Without a U, r²SCAN can turn an insulating oxide or halide with moments into a metal.", "r²SCAN can give a metal moments that are too large, or that the real one lacks, and can choose the wrong order."], "caution": "The crystal's structure or ground state is in some doubt; see the notes after the results.", "values": {"log_moment_slope_with_log_volume": 1.01, "hydrostatic_bulk_modulus_GPa": 137}, "structure": {"cell": {"a": 3.7, "b": 3.84, "c": 11.362}, "sites": [["Sr", "2q", 0, 0, 0.3199], ["Y", "1a", 0, 0, 0], ["Cu", "1h", 0.5, 0.5, 0.5], ["Cu", "2t", 0.5, 0.5, 0.1506], ["O", "1d", 0.5, 0, 0.5], ["O", "2r", 0, 0.5, 0.1243], ["O", "2s", 0.5, 0, 0.1292], ["O", "2t", 0.5, 0.5, 0.3379]], "relaxed_in": "r²SCAN", "starting_structure": "a calculated one from the Materials Project"}, "ground_state": {"method": "r²SCAN", "program": "dft", "energy_above_hull_meV_per_atom": 19, "magnetic_order": "antiferromagnetic"}, "notes_on_the_results": {"notes": ["With 2% less and more volume (steps of 0.02 in ln V), and the shape and atoms relaxed, in the same magnetic order, the pressure changes by +2.87 and −2.61 GPa, which is a bulk modulus of 137 GPa. Each 1% of volume changes a by 0.29%, b by 0.23% and c by 0.48%.", "The integral of the spin density's size, which is 0.08 μB per atom, changes by −2.19% when squeezed and by +1.84% when stretched, so d ln m/d ln V is 1.01.", "The remaining notes are on the crystal's structure and ground state.", "Learned potentials relaxed some other structures of this formula and put them higher, and DFT didn't calculate them, so one may still be lower."]}, "run_times": {"this_property": ["r²SCAN relaxation in a fixed cell, 6 runs (26 atoms, 297 k-points, spin-polarised): from 51 s (3 steps) to 2.9 min (5 steps) on 16 vCPUs (AMD EPYC), summing to 10 min."]}}